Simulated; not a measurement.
{"property": "capture of carriers at a defect's level", "host": "monoclinic HfO₂", "formula": "HfO2", "space_group": "P2_1/c", "defect": "N on a site of O next to Sc on a site of Hf", "symbol": "N_O–Sc_Hf", "level": "(+2/+1)", "lies_on": "site 2 of O's 2 kinds (3 Hf at a mean 2.08 Å in the crystal)", "series": ["Capture at the levels of N_O–Sc_Hf in monoclinic HfO₂", "Capture at the (+2/+1) level of N_O in monoclinic HfO₂, alone and with a neighbouring defect", "Capture at the (+2/+1) level of Sc_Hf in monoclinic HfO₂, alone and with a neighbouring defect"], "method": "Every value is calculated by DFT, and not measured, in our plane-wave PAW DFT code. Each is under its method's name: the screened hybrid HSE06; DD-r²SCAN, which is r²SCAN with a share of 1/ε∞ = 0.22 of unscreened exact exchange; the middle-range hybrid HISS; or plain r²SCAN, whose gap is too narrow. The cell has 144 sites, on r²SCAN's lattice, with one mean-value k-point and smooth cutoffs centred on 510 eV (HSE06 and HISS) and 540 eV (DD-r²SCAN and r²SCAN). Each charge's start came from a search of many sites, shapes and spins in r²SCAN and HSE06, on an earlier build. HSE06 relaxed those starts. To find two states that a downhill path joins, one charge's structure is then given the other charge and relaxed. Each method relaxed both states at those spins, and followed each along the line through the minima, with closed shells kept unpolarised. Lower electronic states were searched for at both minima's structures, and not at the other points. The points take a looser SCF tolerance than the default, which moved a test's energy by under 0.2 meV. Where the carrier leaves its orbital on the defect, the difference of the two curves is extended as a straight line. Levels have Kumagai and Oba's correction (Phys. Rev. B 89, 195205), and count from that method's own band edges. The ions beyond the cell are added, as a second vibration that a point charge displaces, to the relaxation energies, Huang–Rhys factors, light, barriers and cross-sections. Cross-sections follow Alkauskas, Yan and Van de Walle (Phys. Rev. B 90, 075202), on each method's anharmonic curves. All take HSE06's electron–phonon coupling with the bands within 26 meV of the edge, uncorrected for the cell's charge, and a point charge's Sommerfeld factor at HSE06's harmonic mean mass. That analysis is by our own code. There is no spin–orbit coupling, dispersion term, vibrational entropy or narrowing of the gap by vibrations.", "lab_check": {"result": "This kind missed most of the marks that were set before it was compared with measurements. Only its levels passed. The figures are HSE06's, mostly for Si, Ge and GaN, and no gate oxide or silicon nitride was checked.", "levels": "Passed in HSE06 and DD-r²SCAN, and missed in the other two. 55 of 57 were found, and missed by 0.13 eV on average (10% of the gap), and by up to 0.67. DD-r²SCAN's missed by 0.13, HISS's by 0.18 and r²SCAN's by 0.28. Differences within a host missed by 0.14 eV, which is 90% of their mean size, though those over 0.2 eV had the right sign in 93% of pairs. The only three in oxides (Ga₂O₃ and ZnO) were all about 0.4 eV too shallow (34 to 71% of their depth). HSE06's gaps of GaN and AlN are 8% too narrow, and the other hybrids' 5 to 16% too wide. Oxides' gaps may be further off.", "relaxation_energies": "Missed. 20 were too large by 0.17 eV on average (53% of the measured mean), as an offset and not a factor, and the other hybrids' were larger still. In GaN about 0.07 eV of that comes from how the measured ones are defined. Changes within a host were good to 28%, and those over 0.1 eV had the right sign in 96% of pairs. Ten phonon energies were 37% too low, largely as they leave out the ions beyond the cell.", "light": "Missed. All 16 energies were too low, by 0.45 eV on average (17%; DD-r²SCAN's missed by 12% and HISS's by 11%) and by up to 1.3 in ZnO, though changes over 0.2 eV within a host all had the right sign. Ten widths in GaN were within 11% on average, but their order was unreliable.", "cross_sections": "Missed badly. 30 of 44 got a value. The 16 that release under three times their relaxation energy were off by a median factor of 10, and by up to 10⁵. The other 14 were off by a median factor of about 6,000, and by up to 10¹⁰ or more, nearly all too low, as were all 7 at attractive centres.", "barriers": "Missed. The cross-sections' own had a value for only 11, which missed by 0.02 eV on average, or as much as their size. Of the 16 classical barriers on the curves, 8 were under 0.1 eV, and the rest were 0.12 to 2.3 eV. So a high barrier or a small cross-section here doesn't show that the real capture is slow."}, "known_error": "A random sample, of 69 levels of 25 defects, was repeated in HSE06 in a cell about twice as large, at one k-point. In gaps over 2 eV the levels moved by 0.3% of the gap on average, the relaxation energies by 1.5% of their mean and the barriers by 5% of theirs. In narrower gaps those were 1.3%, 7% and 27%, the last mostly in a few cases. Cross-sections typically moved under twofold, but at worst by over 10⁵ (in Ge). By the later, fuller set of those repeats, about one in nine distances between the minima, and one in seven Huang–Rhys factors, moved by 10% or more. Searching 26 crossings in all coordinates changed their barriers by about 20% of their mean, and lowered 5 by over 0.1 eV. In a small cell, VASP's HSE06 repeated 172 sums of the two relaxation energies to 0.3% of their mean in the wider gaps, and to 0.5% in the narrower. In one more it ended in another electronic state, and was 55% higher. A barrier that rests on an extended curve is rough. Searching 61 defects again, with three times the random moves, found a lower state at 7 of their 183 stable charges (4%).", "definitions": "Q is the mass-weighted distance along the straight line from the higher charge's minimum (x = 0) to the lower's (x = 1). A charge's relaxation energy is its energy at the other's structure above its own minimum. Its phonon energy is from the cell's curvature along Q about that minimum, and its Huang–Rhys factor counts the phonons in its relaxation. A barrier on the curves is the least classical energy at which the two states meet, with the carrier at its band's edge. Tunnelling or a crossing off the line can make a real activation energy far lower, and a repulsive centre's field adds to it. Marcus's is (released − λ)²/4λ, for the mean relaxation energy λ, where the two are within twofold. A capture is inverted if it releases more than the final charge's relaxation energy. Light's energies are vertical ones, between the level and that band's edge. They're given where they lie in the gap and both charges keep the carrier on the defect, and don't show that it glows. A width is at half height, for a Gaussian. It takes one vibration along the line for all those in the cell, and so is narrower than they would give wherever soft and stiff ones both take part. A cross-section is for direct capture by many phonons alone, into one final structure, and is the coefficient over √(3kT/m), with the density-of-states mass. It leaves out capture through excited or hydrogen-like states, other vibrations, Auger capture and light, so a real one can be far larger. The carrier is taken to be in its band, though many oxides trap holes by themselves. A host's atom between the sites, with an empty site beside it, has sometimes just swung aside by about 1 Å, with its bonds whole. A small v is a vacancy.", "notes_with_values_in_HSE06_unless_they_name_another_method": ["In this host HSE06 traps a hole with no defect, about 0.11 eV from its band's edge. So a defect binds one only by as much as its level is deeper than that.", "Some of these results are doubtful; see the notes after them."], "band_gap_eV": {"HSE06": 5.72, "DD-r²SCAN": 6.58, "HISS": 6.58, "r²SCAN": 4.59}, "level_above_valence_band_eV": {"HSE06": 1.66, "DD-r²SCAN": 1.85, "HISS": 2.07, "r²SCAN": 0.73}, "distance_between_the_minima_u½Å": {"HSE06": 5.2, "DD-r²SCAN": 5.18, "HISS": 5.25, "r²SCAN": 5.01}, "longest_move_of_an_atom_Å": {"HSE06": 0.74, "DD-r²SCAN": 0.73, "HISS": 0.75, "r²SCAN": 0.69}, "part_of_each_relaxation_energy_from_ions_beyond_the_cell_eV": 0.28, "states": [{"charge": 2, "net_spin_μB": 0, "structure_in_HSE06": "One N lies between the sites, with 2 O at 1.44 to 1.45 Å, 1 Sc at 2.06 Å and 2 Hf at 2.34 to 2.77 Å. One Sc lies 0.37 Å from a 7-fold site of Hf, with 6 O at 2.02 to 2.42 Å and 1 N at 2.06 Å. Those two atoms are 2.06 Å apart.", "relaxation_energy_eV": {"HSE06": 2.01, "DD-r²SCAN": 2.03, "HISS": 2.3, "r²SCAN": 1.4}, "phonon_energy_meV": {"HSE06": 73, "DD-r²SCAN": 73, "HISS": 79, "r²SCAN": 67}, "Huang_Rhys_factor": {"HSE06": 27.0, "DD-r²SCAN": 28.0, "HISS": 29.0, "r²SCAN": 20.0}}, {"charge": 1, "net_spin_μB": 1, "structure_in_HSE06": "One N lies 0.86 Å from a 3-fold site of O, with 1 O at 1.38 Å, 1 Sc at 2.12 Å and 1 Hf at 2.22 Å. One Sc lies on a 7-fold site of Hf, with 6 O at 2.05 to 2.26 Å and 1 N at 2.12 Å. Those two atoms are 2.12 Å apart.", "relaxation_is_a_rough_one_from_an_extended_curve_in": "HSE06, DD-r²SCAN, HISS and r²SCAN", "relaxation_energy_eV": {"HSE06": 4.78, "DD-r²SCAN": 5.17, "HISS": 5.42, "r²SCAN": 4.55}, "phonon_energy_meV": {"HSE06": 39, "DD-r²SCAN": 40, "HISS": 41, "r²SCAN": 38}, "Huang_Rhys_factor": {"HSE06": 120.0, "DD-r²SCAN": 130.0, "HISS": 130.0, "r²SCAN": 120.0}}], "electron_capture": {"reaction": "N_O–Sc_Hf(+2) + e⁻ → N_O–Sc_Hf(+1)", "centre": "attractive", "energy_released_eV": {"HSE06": 4.06, "DD-r²SCAN": 4.73, "HISS": 4.5, "r²SCAN": 3.86}, "barrier_rests_on_an_extended_curve_in": "HSE06, DD-r²SCAN, HISS and r²SCAN", "barrier_on_the_curves_eV": {"HSE06": 0.06, "DD-r²SCAN": 0.02, "HISS": 0.09, "r²SCAN": 0.05}, "doubts_on_the_cross_section": "A value over 2.7e-14 cm² passes what s-wave scattering allows at 300 K, so it only shows that the capture is very fast.", "direct_multiphonon_cross_section_at_300_K_cm²": {"HSE06": 1.2e-13, "DD-r²SCAN": 3.7e-13, "HISS": 5.4e-14, "r²SCAN": 1.5e-13}, "its_range_among_the_hybrids_in_decades": 0.8, "in_HSE06": {"coupling_eV_per_u½Å": 0.027, "coupling_taken_at": "N_O–Sc_Hf(+1)", "Sommerfeld_factor_at_300_K": 21.0, "coefficient_at_300_K_cm³_per_s": 1.1e-06, "cross_section_cm²": {"150 K": 1.9e-13, "450 K": 1e-13}, "its_activation_energy_near_300_K_eV": -0.01}}, "hole_capture": {"reaction": "N_O–Sc_Hf(+1) + h⁺ → N_O–Sc_Hf(+2)", "centre": "repulsive", "energy_released_eV": {"HSE06": 1.66, "DD-r²SCAN": 1.85, "HISS": 2.07, "r²SCAN": 0.73}, "barrier_on_the_curves_eV": {"HSE06": 0.06, "DD-r²SCAN": 0.02, "HISS": 0.03}, "doubts_on_the_cross_section": "In HSE06 and r²SCAN the curves cross close to the minimum at which the coupling was taken, where a coupling that is linear in the move vanishes, so the cross-section may be off tenfold or more, mostly by being too small.", "direct_multiphonon_cross_section_at_300_K_cm²": {"HSE06": 2.6e-18, "r²SCAN": 5.3e-21}, "in_HSE06": {"coupling_eV_per_u½Å": 0.1, "coupling_taken_at": "N_O–Sc_Hf(+1)", "Sommerfeld_factor_at_300_K": 0.0014, "coefficient_at_300_K_cm³_per_s": 1.7e-11, "cross_section_cm²": {"150 K": 2e-19, "450 K": 9.4e-18}, "its_activation_energy_near_300_K_eV": 0.09}}, "agreement_between_methods": {"the_level_lies": {"in the gap's lower half": "HSE06, DD-r²SCAN, HISS and r²SCAN"}, "the_lower_barrier_on_the_curves_is": {"neither, within 0.05 eV or both too high": "HSE06 and DD-r²SCAN", "the hole's": "HISS", "the electron's": "r²SCAN"}, "the_electron's_capture_is": {"not inverted": "HSE06, DD-r²SCAN, HISS and r²SCAN"}, "the_hole's_capture_is": {"not inverted": "HSE06, DD-r²SCAN, HISS and r²SCAN"}, "range_of_λ_among_the_hybrids_as_percent_of_its_mean": 13}, "atoms_in_HSE06": {"orbital_that_takes_the_carrier": "By Löwdin's projections at x = 0.43 and one k-point, which can make like atoms differ, it has 53% on N1 (mostly p), 24% on O1 (mostly p) and 6% on O2 (mostly p), and 2% on the half of the atoms that is furthest from the defect.", "bonds_and_near_distances_that_change_most_Å_from_+2_to_+1": ["O1–N1 1.442 → 2.625", "Hf5–O1 2.641 → 2.028", "Hf2–N1 2.768 → 3.084", "Hf5–O9 2.064 → 2.257", "Hf3–N1 3.237 → 3.059", "O1–Hf2 2.275 → 2.101"], "columns": "atom | place at x = 0, in Å from the defect's middle | move to x = 1, in Å | moments at x = 0 and 1, in μB | Bader charges likewise", "nearest_atoms": ["N1 | 0.86 -0.56 0.08 | -0.19 -0.48 0.04 | 0.00 0.69 | -0.27 -0.52", "Sc1 | -0.86 0.56 -0.08 | 0.21 0.05 0.03 | 0.00 0.02 | 2.09 2.12", "O1 | 1.24 0.83 0.05 | -0.05 0.70 0.23 | 0.00 0.02 | -0.94 -1.36", "O2 | 0.53 -0.64 1.49 | -0.02 0.01 -0.06 | 0.00 0.13 | -0.95 -0.91", "O3 | -1.26 1.95 -1.49 | 0.03 0.01 0.01 | 0.00 0.00 | -1.40 -1.40", "O4 | -1.65 2.00 1.19 | 0.01 0.00 0.00 | 0.00 0.00 | -1.40 -1.40", "O5 | -2.10 -0.72 1.01 | 0.04 0.03 0.00 | 0.00 0.00 | -1.41 -1.41", "O6 | -1.57 -0.65 -1.67 | 0.03 0.02 0.00 | 0.00 0.00 | -1.41 -1.41", "Hf1 | 2.49 -2.18 -0.37 | 0.01 -0.03 -0.01 | 0.00 0.02 | 2.75 2.74", "O7 | 3.18 -0.73 1.01 | -0.05 0.03 -0.05 | 0.00 0.01 | -1.38 -1.39", "Hf2 | 2.04 0.81 2.18 | -0.01 0.09 -0.08 | 0.00 0.02 | 2.76 2.76", "O8 | 1.16 -3.56 0.31 | 0.07 -0.14 -0.04 | 0.00 0.03 | -1.36 -1.35", "Hf3 | -0.16 -1.79 -2.73 | 0.00 -0.01 0.01 | 0.00 0.01 | 2.75 2.75", "Hf4 | -1.01 -1.81 2.59 | -0.01 0.01 0.01 | 0.00 0.01 | 2.79 2.78", "Hf5 | 2.46 3.10 -0.55 | -0.10 -0.09 0.08 | 0.00 0.00 | 2.77 2.77", "O9 | 3.45 4.52 -1.66 | 0.03 0.03 -0.01 | 0.00 0.00 | -1.39 -1.41"]}, "curves_in_HSE06": {"columns": "x | Q in u½Å | the cell's energy in eV above its own minimum, of N_O–Sc_Hf(+2) | of N_O–Sc_Hf(+1). Brackets mark a point that the curve leaves out, as one charge's electrons are changing their state there or before it, and a dash one that wasn't obtained.", "points": ["-0.30 | -1.54 | 2.675 | –", "-0.24 | -1.23 | 1.454 | –", "-0.17 | -0.88 | 0.622 | –", "-0.13 | -0.68 | 0.330 | (4.215)", "0.00 | 0.00 | 0.000 | (3.864)", "0.14 | 0.74 | 0.203 | 3.388", "0.29 | 1.48 | 0.575 | 2.343", "0.43 | 2.23 | 0.918 | 1.479", "0.57 | 2.97 | 1.169 | 0.839", "0.71 | 3.71 | 1.348 | 0.381", "0.86 | 4.45 | 1.511 | 0.098", "1.00 | 5.20 | 1.721 | 0.000", "1.17 | 6.09 | 2.117 | 0.152", "1.34 | 6.96 | 2.729 | 0.614", "1.51 | 7.82 | 3.624 | 1.413", "1.68 | 8.71 | (4.878) | 2.607"]}, "host_crystal": {"primitive_cell_Å": ["5.1136 0.0000 -0.0068", "0.0000 5.1816 0.0000", "-0.8647 0.0000 5.2237"], "supercell_matrix": [[-1, 2, -1], [1, 2, 1], [2, -1, -1]], "nearest_image_Å": 12.4, "means_over_directions_in_r²SCAN": {"optical_permittivity": 4.55, "static_permittivity": 17.6, "mean_longitudinal_optical_phonon_meV": 83}, "masses_of_one_band_and_valley_in_HSE06": {"electron": {"density_of_states": 1.6, "harmonic_mean": 1.3}, "hole": {"density_of_states": 3.1, "harmonic_mean": 2.7}}}, "notes_on_the_results": {"notes_with_values_in_HSE06_unless_they_name_another_method": ["In the search for starts N_O–Sc_Hf(+2) had another spin within 0.1 eV, so its spin is undecided.", "In r²SCAN the search's lowest N_O–Sc_Hf(+2) had a net spin of 2 μB, but that method's values here are at HSE06's spin.", "At the other charge's structure N_O–Sc_Hf(+2) has a lower electronic state than the one whose values are given: by 0.53 eV in HSE06 (net spin 2 μB), 0.74 eV in DD-r²SCAN (net spin 2 μB), 0.73 eV in HISS (net spin 2 μB) and 0.42 eV in r²SCAN (net spin 2 μB).", "When the lowest N_O–Sc_Hf(+2) was given an electron, it relaxed to a state 0.18 eV above the lowest N_O–Sc_Hf(+1).", "In HSE06, DD-r²SCAN, HISS and r²SCAN an atom moves by over 0.6 Å, so one straight vibration describes the change only roughly."]}, "run_times": ["HSE06 relaxation and search for lower electronic states in our DFT code, 4 runs (144 atoms): 33 to 63 s each on one H100.", "HSE06 in our DFT code: both charges' relaxations, the points of both curves, and the searches for lower electronic states (144 atoms): 431 s on one H100.", "HSE06 relaxation of the perfect supercell, and band edges in the primitive cell, in our DFT code (144 atoms): 19 s on one H200.", "HSE06 electron–phonon couplings with the band edges in our DFT code (144 atoms): 164 s on one H100.", "DD-r²SCAN in our DFT code: both charges' relaxations, the points of both curves, and the searches for lower electronic states (144 atoms): 399 s on one H100.", "DD-r²SCAN relaxation of the perfect supercell, and band edges in the primitive cell, in our DFT code (144 atoms): 17 s on one H200.", "HISS in our DFT code: both charges' relaxations, the points of both curves, and the searches for lower electronic states (144 atoms): 624 s on one H100.", "HISS relaxation of the perfect supercell, and band edges in the primitive cell, in our DFT code (144 atoms): 49 s on one H200.", "r²SCAN in our DFT code: both charges' relaxations, the points of both curves, and the searches for lower electronic states (144 atoms): 1,643 s on 32 vCPUs (Intel Xeon 6975P-C).", "r²SCAN relaxation of the perfect supercell, and band edges in the primitive cell, in our DFT code (144 atoms): 20 s on 32 vCPUs (AMD EPYC)."]}